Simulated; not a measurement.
{"formula": "AlPO4", "space_group": "P3_121", "property": "refractive index and optical absorption", "method": {"name": "r²SCAN by independent particles, moved to HSE06's gap, without excitons, local fields, phonons or spin–orbit coupling", "program": "dft", "known_error": "In our tests on 54 crystals with direct gaps over 1.2 eV, it missed the refractive index measured below the gap by 3% on average, while Abbe numbers were about a quarter too high, and absorption near the edge was often only half the measured."}, "notes": ["The onsets share the error of HSE06's gap. In our tests on 19 crystals other than halides to which it gave over 6 eV, HSE06 missed the measured gap, mostly an edge of absorption, by 0.65 eV on average, and was usually too narrow.", "The remaining notes are on the crystal's structure and ground state.", "The gap in r²SCAN is typically 20 to 30% too narrow, by our tests."], "structure": {"cell": {"a": 4.952, "c": 10.972}, "sites": [["Al", "3a", 0.4658, 0, "1/3"], ["P", "3b", 0.4659, 0, "5/6"], ["O", "6c", 0.1229, 0.7069, 0.2694], ["O", "6c", 0.1557, 0.7413, 0.7833]], "relaxed_in": "r²SCAN", "starting_structure": "a measured one from the Crystallography Open Database"}, "values": {"refractive_index_at_long_wavelengths": 1.51, "electronic_permittivity": 2.29, "refractive_index_at_589_nm": 1.52, "birefringence_at_long_wavelengths": 0.003, "birefringence_at_589_nm": 0.004, "abbe_number": 92, "onset_of_direct_absorption_at_1_per_μm_eV": 9.05, "onset_above_band_gap_eV": 1.34, "onset_of_direct_absorption_at_10_per_μm_eV": 9.58, "direct_absorption_at_589_nm_per_μm": 0, "efficiency_of_an_ideal_solar_cell_0.5_μm_thick_by_direct_absorption_percent": 0.0}, "measured": ["Measured: electronic permittivity 2.35 (along c, optical value quoted from Weber's handbook).", "Measured: electronic permittivity 2.32 (in the basal plane, optical value quoted from Weber's handbook).", "Measured: refractive index 1.524 (berlinite, at 589 nm).", "Measured: refractive index 1.529 (berlinite, hexagonal, at 589 nm)."], "ground_state": {"method": "r²SCAN", "program": "dft", "energy_above_hull_meV_per_atom": 0, "magnetic_order": "none"}, "notes_on_the_results": {"notes": ["Every transition is moved up by 1.19 eV, which makes the least direct gap 7.80 eV, as in HSE06. The band gap in HSE06 is 7.71 eV, and without phonons nothing is absorbed between the two.", "The transition across r²SCAN's least direct gap, at Γ, is forbidden or nearly so: its Kane energy 2|p|²/m is under 0.01 eV. The first transition at that point whose mean Kane energy is 1 eV or more lies 1.52 eV higher.", "Direct absorption that is under 1 per μm, but can still matter in a thick piece, begins at the least direct gap of 7.80 eV.", "The polarisations' onsets lie close together: their spread, from where one reaches 1 per μm to where all do, is 0.08 eV.", "Up to 15 eV, the mean ε₂, smoothed, has peaks of 3.0 at 11.8 eV, 2.8 at 12.9 eV and 2.6 at 13.9 eV."]}, "run_times": {"this_property": ["HSE06 single point with band energies (18 atoms, 36 k-points, bands at 1 k-point): 21 s on 16 vCPUs (AMD EPYC).", "r²SCAN single point with independent-particle optics, 2 runs (18 atoms, 72 k-points): 16 s (1 k-point for the optics, 39 empty bands) and 7.1 min (59 empty bands) on 4 vCPUs (Intel Xeon).", "Together these used 35 vCPU-minutes."]}}